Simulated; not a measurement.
{"formula": "CaPt5B2", "space_group": "Immm", "property": "Bader charges", "method": {"name": "r²SCAN, with Bader's analysis of the density", "program": "our DFT code", "known_error": "In our tests on over 100 crystals, our DFT code's and VASP's mean charges of an element differed by 0.01 e in the median, and by about 0.3 e at most, in perchlorates, where our DFT code's match a calculation with all the electrons."}, "notes": ["A Bader charge is not an oxidation state: in a salt it's usually smaller, and in an alloy it also counts how the atoms share the space.", "Our own script averages the atoms' charges, and gives any maximum of the density on a bond between two like atoms of a non-metal or metalloid to those atoms.", "Electrons between the atoms, as in an electride, count as an atom's unless the density has a maximum there.", "The values leave out spin–orbit coupling."], "structure": {"cell": {"a": 3.987, "b": 6.42, "c": 9.145}, "sites": [["Ca", "2a", 0, 0, 0], ["Pt", "2d", 0.5, 0, 0.5], ["Pt", "8l", 0, 0.2128, 0.3453], ["B", "4j", 0.5, 0, 0.2623]], "relaxed_in": "r²SCAN", "starting_structure": "a calculated one from the Alexandria database"}, "values": {"mean_charges_e": {"Ca": 1.47, "Pt": -0.47, "B": 0.44}, "mean_basin_volumes_Å3": {"Ca": 12.0, "Pt": 18.2, "B": 6.9}}, "ground_state": {"method": "r²SCAN", "program": "our DFT code", "energy_above_hull_meV_per_atom": 102, "magnetic_order": "none"}, "run_times": {"this_property": ["Our DFT code, r²SCAN single point with Bader charges (8 atoms, 864 k-points): 22 s on 4 vCPUs (AMD EPYC)."]}}